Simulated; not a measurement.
{"formula": "Mn2As2O7", "space_group": "C2/m", "property": "band gap", "method": {"name": "HSE06, without phonons or spin–orbit coupling", "program": "dft", "known_error": "In our tests on eight chalcogenides of divalent manganese, HSE06 missed the measured gap by 0.3 eV on average, and was about 1 eV too narrow in the one oxide."}, "notes": ["Whether the gap is direct is judged in the zone of the magnetic cell, which is twice as large as the crystal's primitive cell and folds its bands.", "Excitations within a partly filled d shell can absorb light far below this gap.", "The remaining notes are on the crystal's structure and ground state.", "r²SCAN+U can choose the wrong magnetic order, or give one to a crystal that really has none."], "caution": "The crystal's structure or ground state is in some doubt; see the notes after the results.", "values": {"band_gap_eV": 3.47, "gap_type": "direct", "least_direct_gap_eV": 3.47, "sizes_of_the_largest_moments_within_atomic_spheres_μB": {"Mn": 4.25}}, "structure": {"cell": {"a": 6.78, "b": 8.774, "c": 4.822, "beta": 102.72}, "sites": [["Mn", "4g", 0, 0.3069, 0], ["As", "4i", 0.2308, 0, 0.4055], ["O", "2c", 0, 0, 0.5], ["O", "4i", 0.3949, 0, 0.7213], ["O", "8j", 0.2346, 0.1592, 0.2149]], "relaxed_in": "r²SCAN+U (U = 1.7 eV on Mn)", "starting_structure": "a measured one from the Crystallography Open Database"}, "ground_state": {"method": "r²SCAN+U", "program": "dft", "energy_above_hull_meV_per_atom": 0, "band_gap_eV": 2.41, "magnetic_order": "antiferromagnetic"}, "notes_on_the_results": {"notes": ["The remaining notes are on the crystal's structure and ground state.", "In rougher runs, whose k-points may differ, another magnetic order has nearly the lowest one's energy, and a gap in r²SCAN+U that is about 0.3 eV narrower."]}, "run_times": {"this_property": ["HSE06 single point (22 atoms, 30 k-points, spin-polarised): 35 s on 16 vCPUs (AMD EPYC)."]}}